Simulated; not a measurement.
{"formula": "Sc4MgZnAl2", "space_group": "R-3m", "property": "optical response and colour of a metal", "method": {"name": "r²SCAN", "program": "dft", "known_error": "In our tests on 21 metals, its reflectance near 633 nm missed the measured one by 4 percentage points in the median, but by 19 to 28 in copper, TiN and AuAl₂, and in an earlier test by 38 in VN."}, "notes": ["The spectrum is that of independent particles, without local fields or spin–orbit coupling. The free electrons' damping isn't calculated, but taken as 0.1 eV. The transitions between bands are smeared by 0.1 eV, and their lifetimes, which would smooth peaks and dips, are left out.", "A reflectance is a flat surface's at normal incidence, and the colour is that of its mirror reflection in daylight. They and ε are means over polarisations. The film is free-standing and has that mean ε, and the sunlight is AM1.5G. The sphere is far smaller than the wavelength, and a value for a range is a mean over photon energy.", "The lowest plasmon is taken as the first energy at which ε₁ rises through zero with an ε₂ under 2, or under 5 if that zero is sharp. The strongest peak of energy loss can lie far higher. Over 8 eV ε₁ often grazes zero, so the plasmon can be many eV wide, and another zero could have counted. Its energy hasn't been tested against measurement."], "values": {"unscreened_plasma_energy_of_free_electrons_eV": 3.02, "least_unscreened_plasma_energy_over_polarisations_eV": 2.92, "polarisation_of_plasmon_and_onset": "none, as they are those of the mean ε", "lowest_plasmon_eV": 13.6, "interband_onset_eV": null, "reflectance_percent": {"450 nm": 54, "550 nm": 56, "633 nm": 58, "650 nm": 58}, "permittivity_at_633_nm": {"ε1": -2.1, "ε2": 24}, "interband_ε2": {"0.5 eV": 29, "0.75 eV": 18, "1 eV": 15, "1.25 eV": 23, "1.5 eV": 33, "2 eV": 23, "3 eV": 11, "5 eV": 7.4}, "plasmonic_quality_−ε1/ε2_at_633_nm": 0.09, "colour_CIELAB": {"L*": 80, "a*": 0, "b*": 2, "C*": 2}, "sunlight_absorbed_by_an_opaque_piece_percent": 45, "daylight_through_a_10_nm_film_percent": 22, "width_of_hyperbolic_range_eV": 0.0, "absorption_of_a_small_sphere_in_water_um2_per_um3": {"400 to 700 nm": 17, "700 to 1350 nm": 3.8}, "mean_interband_ε2_from_800_to_2500_nm": 23}, "structure": {"cell": {"a": 4.824, "c": 23.652}, "sites": [["Sc", "6c", 0, 0, 0.1294], ["Sc", "6c", 0, 0, 0.3802], ["Mg", "3a", 0, 0, 0], ["Zn", "3b", 0, 0, 0.5], ["Al", "6c", 0, 0, 0.2546]], "relaxed_in": "r²SCAN", "starting_structure": "a calculated one from the Alexandria database"}, "ground_state": {"method": "r²SCAN", "program": "dft", "energy_above_hull_meV_per_atom": 0, "magnetic_order": "none"}, "notes_on_the_results": {"notes": ["The free electrons' plasma energy is 3.02 eV (2.9 across c and 3.2 along c). The mean ε₁ first rises through zero at 0.79 eV, but with an ε₂ of 18 that is too damped to count as a plasmon. The lowest zero that is sharp, or has little loss, is the plasmon at 13.60 eV.", "Up to 8 eV, the mean ε₂ of the transitions between bands has local peaks of 33 at 1.5 eV and 11 at 6.1 eV. It is already over 1 at 0.3 eV, the lowest energy that is looked at, so no onset is given. A clear window, in which it stays under 1 just above the plasmon, is looked for only where the plasmon lies under 5 eV.", "Between 0.5 and 5 eV, a small sphere of it in water absorbs with its most prominent peak at 4.24 eV, where its cross-section for each volume is 63 μm² per μm³ and ε is −1.8 + 6.6i for the polarisation that absorbs most. The sphere's plasmon needs ε₁ near −3.5 and a small ε₂.", "From 4.23 eV to 4.60 eV, ε₁ is negative for one polarisation and positive for another. But to count as hyperbolic it has to be larger in size than ε₂ in both, and no such range is 0.05 eV wide. Within that stretch it comes nearest at 4.33 eV, where ε is −1.1 + 6.1i across c and 0.89 + 5.0i along c."]}, "run_times": {"this_property": ["r²SCAN single point with independent-particle optics (8 atoms, 392 k-points, 104 bands, k·p interpolation between the k-points): 58 s on 4 vCPUs (AMD EPYC)."]}}